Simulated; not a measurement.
{"title": "The binding of Cl–S pairs in Cu", "host": {"structure": "face-centred cubic", "space_group": "Fm-3m (225)", "sites_in_the_supercell": 108, "its_shortest_side_Å": 10.7}, "method": "Plane-wave PAW DFT in VASP 6.6.1, at 0 K and with no zero-point energy, in one periodic supercell of the ideal crystal. The learned potential PET-MAD proposed starts, and r²SCAN relaxed them. PBEsol and RPBE are single points on those structures, scaled to each one's own volume, and might themselves prefer others. All three share r²SCAN's corrections for a denser k-mesh and for elastic images. Relaxations were at a fixed lattice, at 420 eV on a 2×2×2 shifted mesh. The pairs' began shaken, and any symmetry that they nearly ended with was then made exact. The guests' values are from final single points at 500 eV, on a 4×4×4 shifted mesh, with Gaussian smearing of 0.2 eV extrapolated to none. The denser mesh is 6×6×6 shifted, with r²SCAN's density held, so VASP warns of its stress and forces, which aren't used. The potential relaxed 16 placings of the pair, and r²SCAN 3 of those: the nearest few, and the potential's lowest. So a lower form, or a bound one further apart, can have been missed. Sites are compared without the correction for images, with a replaced atom going to the bulk. No run with a guest had spin.", "definitions": "A binding energy is the total energy of the two lone guests' cells, less that of the pair's cell and the perfect one, so it's positive where they attract. It's corrected for each cell's elastic energy with its periodic images, by point dipoles in an anisotropic continuum, from r²SCAN's stresses and stiffness in all three methods. Each guest is on the site that r²SCAN found lowest for it alone, of those listed as tried, and may shift in a pair. Only the lowest place of each sort is given, and another, such as a second kind of void, can lie within 0.03 eV. The host lacks only the atoms that the guests replace. No further vacancy, antisite or third guest takes part, and nothing precipitates, though any of those may lie far lower. Spins are collinear, with no spin–orbit coupling. A relaxation volume is that by which the free crystal would swell, and a moment is that in the atom's own sphere. A guest's neighbours are the host's atoms up to 0.35 Å beyond its nearest. A lone guest's offset of under 0.1 Å from its site may only be left from a shaken start.", "lab_check": "Pairs of two substitutional guests narrowly missed one of our marks against measurements. For five first-neighbour pairs of In in Cu and Ag, measured by perturbed angular correlation (tabulated by Baumvol et al., Phys. Rev. B 22, 5115), r²SCAN's mean error is 0.032 eV, or 29% of their mean binding, where the mark was 30%. But its mean error in their differences is 78% of the mean difference, where the mark was 70%. The sign is right in those five, and in five of six others of In in Ag (measured by Sternik and Królas). The sixth, In–Mn, attracts in the lab, while r²SCAN finds next to no binding. No other host, and no non-metal guest, was checked.", "known_errors": "The cell's size is probably the largest error. Going from 108 to 256 atoms moved r²SCAN's binding energy of the closest pair by 0.004 eV (2%) for Al–Al in Cu and 0.005 (10%) for Cu–Cu in Al, but by 0.08 (48%) for Ti–O in Al, whose greatest fell by 0.06 (60%). So one of under about 0.1 eV may be the cell's, even where the methods agree. Relaxing at the coarser settings can leave 0.02 eV, which is 20% of a weak binding of 0.1 eV. In five cases, denser meshes moved r²SCAN's by up to 0.024 eV (at most 14% of a case's largest), and the other two methods', with the shared correction, by up to 0.04 (at most 42%). In two, a higher cutoff with harder datasets moved them by up to 0.008 eV (5%). Those tests moved a lone guest's relaxation volume by up to 1.3 Å³ (20%). A harder search with the same potential, from another seed, found no lower pair in 6 of 6 cases. All these tests were in Al or Cu, but for one of the self-consistent mesh in Mo. Halving the smearing moves a binding energy by 0.005 eV on average (5% of a weak one), and by up to 0.025. No second code has repeated these values.", "host's_volume_per_atom_Å³": {"r²SCAN": 11.39, "PBEsol": 11.31, "RPBE": 12.41}, "lone_guests_in_r²SCAN": {"Cl": {"site": "in place of Cu", "other_sites_tried_eV_above_it": {"between the sites": 2.42}, "neighbours_Å": "2 Cu at 2.59, 3 Cu at 2.60, 2 Cu at 2.62, 2 Cu at 2.63, 1 Cu at 2.64, 2 Cu at 2.65", "off_its_site_Å": 0.04, "Bader_charge": -0.61, "relaxation_volume_Å³": 8.8, "principal_elastic_dipoles_eV": [8.9, 9.0, 9.0]}, "S": {"site": "in place of Cu", "other_sites_tried_eV_above_it": {"between the sites": 2.01}, "neighbours_Å": "2 Cu at 2.53, 1 Cu at 2.54, 2 Cu at 2.55, 2 Cu at 2.56, 2 Cu at 2.58, 1 Cu at 2.59, 2 Cu at 2.60", "off_its_site_Å": 0.05, "Bader_charge": -0.75, "relaxation_volume_Å³": 4.1, "principal_elastic_dipoles_eV": [4.2, 4.2, 4.2]}}, "pairs": [{"distance_Å": 3.03, "binding_energy_eV": {"r²SCAN": 0.494, "PBEsol": 0.412, "RPBE": 0.418}, "of_which_the_corrections_eV": {"for_images": 0.018, "to_the_densest_mesh": -0.003}, "r²SCAN": {"their_sites'_distance_Å": 2.53, "shared_neighbours": 0, "change_in_relaxation_volume_Å³": 0.5, "host's_largest_move_Å": 0.11, "Cl": {"neighbours_Å": "1 Cu at 2.43, 4 Cu at 2.54, 2 Cu at 2.63, 4 Cu at 2.73", "off_its_site_Å": 0.21, "Bader_charge": -0.61}, "S": {"neighbours_Å": "1 Cu at 2.31, 4 Cu at 2.45, 2 Cu at 2.57", "off_its_site_Å": 0.29, "Bader_charge": -0.75}}}, {"distance_Å": 3.39, "binding_energy_eV": {"r²SCAN": 0.226, "PBEsol": 0.182, "RPBE": 0.195}, "of_which_the_corrections_eV": {"for_images": 0.015, "to_the_densest_mesh": -0.016}, "r²SCAN": {"their_sites'_distance_Å": 3.57, "shared_neighbours": 4, "change_in_relaxation_volume_Å³": 0.0, "host's_largest_move_Å": 0.13, "Cl": {"neighbours_Å": "4 Cu at 2.56, 4 Cu at 2.63, 4 Cu at 2.69", "off_its_site_Å": 0.12, "Bader_charge": -0.62}, "S": {"neighbours_Å": "4 Cu at 2.55, 4 Cu at 2.59, 4 Cu at 2.60", "off_its_site_Å": 0.06, "Bader_charge": -0.78}}}, {"distance_Å": 4.62, "binding_energy_eV": {"r²SCAN": -0.083, "PBEsol": -0.058, "RPBE": -0.06}, "of_which_the_corrections_eV": {"for_images": 0.015, "to_the_densest_mesh": -0.02}, "r²SCAN": {"their_sites'_distance_Å": 4.37, "shared_neighbours": 2, "change_in_relaxation_volume_Å³": 0.0, "host's_largest_move_Å": 0.11, "Cl": {"neighbours_Å": "2 Cu at 2.47, 1 Cu at 2.53, 2 Cu at 2.56, 2 Cu at 2.62, 2 Cu at 2.68, 1 Cu at 2.71, 2 Cu at 2.77", "off_its_site_Å": 0.19, "Bader_charge": -0.6}, "S": {"neighbours_Å": "4 Cu at 2.52, 3 Cu at 2.56, 1 Cu at 2.57, 2 Cu at 2.59, 2 Cu at 2.61", "off_its_site_Å": 0.07, "Bader_charge": -0.75}}}], "greatest_binding_energy_of_these_eV": {"r²SCAN": 0.494, "PBEsol": 0.412, "RPBE": 0.418}, "the_methods'_agreement": {"the_closest_form": "attracts in r²SCAN, PBEsol and RPBE", "each_method's_lowest_form": "attracts in r²SCAN, PBEsol and RPBE", "methods_that_prefer_another_form_than_r²SCAN's_by_over_0.02_eV": "none"}, "pairing_constant": {"about": "The number of pairs over the product of the lone guests' numbers, all three counted per host atom, in a dilute solution at equilibrium. It's summed over the listed forms that bind, each by its number of orientations, and has no vibrational or magnetic entropy, so it's good only to an order of magnitude at best. It's less sure where a lone guest rattles on its site, as F does in Cu, whose 24 orientations could as well count as one. The guests may not move fast enough to reach it.", "log10_at_100_°C": {"r²SCAN": 7.8, "PBEsol": 6.6, "RPBE": 6.7}, "log10_at_400_°C": {"r²SCAN": 4.8, "PBEsol": 4.2, "RPBE": 4.2}}, "atoms_near_r²SCAN's_lowest_pair_Å": "Cl 0.00 0.00 0.00; S 2.14 -2.14 0.00; Cu 3.77 -3.77 0.00; Cu -1.72 1.72 0.00; Cu 1.93 -3.75 1.83; Cu 1.93 -3.75 -1.83; Cu 3.75 -1.93 1.83; Cu 3.75 -1.93 -1.83; Cu -1.71 -0.15 1.87; Cu 0.15 1.71 1.87; Cu -1.71 -0.15 -1.87; Cu 0.15 1.71 -1.87; Cu 3.73 -0.13 0.00; Cu 0.13 -3.73 0.00; Cu 1.99 1.71 0.00; Cu -1.71 -1.99 0.00; Cu 1.99 -0.12 1.88; Cu 1.99 -0.12 -1.88; Cu 0.12 -1.99 1.88; Cu 0.12 -1.99 -1.88", "doubts": ["Each guest replaces an atom of its own. The two weren't tried in place of a single atom, which may be lower.", "Some of these results are doubtful; see the notes after them."], "notes_on_the_results": {"doubts": ["r²SCAN's binding energy is still -0.08 eV in the farthest form, so further shells, and the guests' periodic images, may matter too."]}, "run_times": ["a reference's energy against its size, by r²SCAN in VASP (1 atoms): 138 s on 32 vCPUs (AMD EPYC).", "a reference's energy against its size, by PBEsol in VASP (1 atoms): 50 s on 32 vCPUs (AMD EPYC).", "a reference's energy against its size, by RPBE in VASP (1 atoms): 55 s on 32 vCPUs (AMD EPYC).", "a relaxation by r²SCAN at the quick settings, in VASP, 14 runs (108 to 109 atoms): 539 to 5,120 s each on 32 vCPUs (AMD EPYC, Intel Xeon).", "the strained host, for its stiffness, by r²SCAN in VASP, 6 runs (1 atoms): 391 to 592 s each on 32 vCPUs (AMD EPYC).", "tests of the perfect cell for a distortion and a moment, by r²SCAN in VASP (108 atoms): 4,659 s on 32 vCPUs (AMD EPYC).", "a single point by r²SCAN at the final settings, and on a denser mesh with its density held, in VASP, 11 runs (108 to 109 atoms): 1,331 to 10,173 s each on 32 vCPUs (AMD EPYC, Intel Xeon).", "a search with the learned potential PET-MAD, 7 runs: 39 to 217 s each on 8 vCPUs (AMD EPYC, Intel Xeon).", "a single point by PBEsol at the final settings, in VASP, 6 runs (108 atoms): 366 to 2,237 s each on 32 vCPUs (AMD EPYC, Intel Xeon).", "a single point by RPBE at the final settings, in VASP, 6 runs (108 atoms): 449 to 3,473 s each on 32 vCPUs (AMD EPYC, Intel Xeon)."]}